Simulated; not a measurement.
{"formula": "GeS2", "space_group": "Fdd2", "property": "relaxed structure and ground state", "method": {"name": "B3LYP", "program": "dft", "in_general": "The crystal is relaxed with density functional theory in a plane-wave PAW code, using B3LYP, a hybrid functional that was fitted to molecules, with a fifth of exact exchange, with spin. DFT starts from a learned potential's guess (PET-MAD or PET-OMat) where that lies near the starting structure, and from the starting structure too where the guess goes far. A few collinear magnetic orders are tried wherever a moment survives, and the relaxation keeps the starting symmetry unless such an order lowers it. All this is at 0 K, for perfectly ordered crystals, without zero-point energy, spin–orbit coupling, a Hubbard U or long-range dispersion forces. Here r²SCAN relaxes each crystal first and searches its magnetic orders. B3LYP then relaxes it again on a coarser k-mesh, and its energy is corrected to the usual mesh by the change that r²SCAN shows between the two. In HSE06, where we tested it, that leaves an error of about 2 meV per atom in an insulator, and up to 20 in a metal. Where both functionals give a crystal no moments and a gap of over 0.15 eV, and r²SCAN shows that the coarser mesh displaces its structure, that is corrected in the same way."}, "values": {"volume_Å3_per_atom": 30.88, "density_g_per_cm3": 2.45, "formation_energy_eV_per_atom": -0.384, "band_gap_eV": 3.54, "least_direct_gap_eV": 3.57, "magnetic_order": "none"}, "structure": {"cell": {"a": 11.116, "b": 23.29, "c": 8.588}, "sites": [["Ge", "8a", 0, 0, 0], ["Ge", "16b", 0.1054, 0.1144, 0.2315], ["S", "16b", 0.0499, 0.4296, 0.3325], ["S", "16b", 0.0954, 0.3714, 0.7355], ["S", "16b", 0.0899, 0.2775, 0.392]], "relaxed_in": "B3LYP", "starting_structure": "a calculated one from the Materials Project", "before_relaxation": {"space_group": "Fdd2", "cell": {"a": 11.668, "b": 22.674, "c": 7.262}, "sites": [["Ge", "8a", 0, 0, 0], ["Ge", "16b", 0.1211, 0.1128, 0.2565], ["S", "16b", 0.0483, 0.4265, 0.3112], ["S", "16b", 0.0655, 0.3714, 0.795], ["S", "16b", 0.0912, 0.2724, 0.4061]]}}, "notes_on_the_results": {"notes": ["Relaxed GeS₂: space group Fdd2, 18 atoms in the primitive cell, 30.88 Å³ per atom, 2.45 g/cm³", "Neighbours: Ge1 has 4 S at 2.25 Å [GeS₄ tetrahedron, angles 101 to 114°]. Ge2 has 4 S (3 at 2.25 and 1 at 2.26 Å) [GeS₄ tetrahedron, angles 102 to 114°]. S1 has 2 Ge at 2.25 Å (104° apart). S2 has 2 Ge at 2.25 and 2.26 Å (104° apart). S3 has 2 Ge at 2.25 Å (103° apart). The shortest Ge–Ge distance is 3.52 Å.", "Formation energy: −0.384 eV per atom, from Ge (space group Fd-3m) and orthorhombic S₈ (space group Fddd).", "Magnetism: no moments.", "r²SCAN had relaxed the crystal to 26.84 Å³ per atom.", "Band gap (B3LYP): 3.54 eV, indirect, from a point near k = (0.4, 0, 0) to Γ. At their nearest, the two edges' k-points lie 0.23 Å⁻¹ apart. The least direct gap is 3.57 eV, at Γ. On this structure r²SCAN's gap is 2.50 eV, and its least direct gap is 2.54 eV. Here k is in the reciprocal axes of the conventional cell."]}, "run_times": {"this_calculation": ["The learned potential PET-MAD, first guess at the structure, which DFT may not use (18 atoms): 12 s on 4 vCPUs (AMD EPYC).", "r²SCAN single point, 3 runs (18 atoms): from 9 s (15 k-points) to 32 s (20 k-points, spin-polarised) on 4 vCPUs (AMD EPYC), summing to 63 s.", "r²SCAN single point (18 atoms, 96 k-points): 8 s on 16 vCPUs (AMD EPYC).", "r²SCAN relaxation (18 atoms, 20 k-points, 7 steps): 23 s on 4 vCPUs (AMD EPYC 9R45).", "B3LYP relaxation, 2 runs (18 atoms, 15 k-points): 53 s (2 steps) and 76 s (8 steps) on 16 vCPUs (AMD EPYC).", "r²SCAN single point with band energies (18 atoms, 25 k-points, bands at 36 k-points): 13 s on 16 vCPUs (AMD EPYC).", "r²SCAN single point with band energies, 3 runs (18 atoms, 25 k-points): from 17 s (bands at 6 k-points) to 28 s (bands at 17 k-points) on 4 vCPUs (AMD EPYC), summing to 62 s.", "B3LYP single point with band energies (18 atoms, 25 k-points, bands at 2 k-points): 28 s on 32 vCPUs (AMD EPYC).", "Together these used 66 vCPU-minutes."]}}